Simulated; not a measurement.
{"formula": "SiO2", "space_group": "I-42d", "property": "effective masses", "method": {"name": "r²SCAN without spin–orbit coupling or phonons, as the bare bands' conductivity masses, averaged over each edge's carriers at 300 K", "program": "The DFT code and BoltzTraP2 26.3.1", "known_error": "We have no test on bands as narrow as its holes', whose masses depend strongly on the functional, and whose real carriers often hop as small polarons, while in our tests the electrons' masses of 12 semiconductors were 8% off HSE06's."}, "notes": ["A carrier's mass is the harmonic mean over directions.", "The distance to the next band is the least at one k-point, among the states within 0.1 eV of the edge.", "The remaining notes are on the crystal's structure and ground state.", "A real form can lie above another if it is made at high pressure or temperature. DFT can also misrank two forms, as r²SCAN puts rutile above anatase, and hcp Co above bcc.", "The gap in r²SCAN is typically 20 to 30% too narrow, by our tests."], "caution": "The crystal's structure or ground state is in some doubt; see the notes after the results.", "structure": {"cell": {"a": 4.946, "c": 7.314}, "sites": [["Si", "4a", 0, 0, 0], ["O", "8d", 0.0981, 0.25, 0.125]], "relaxed_in": "r²SCAN", "starting_structure": "a calculated one from the Open Quantum Materials Database"}, "values": {"electron_mass_mₑ": 0.56, "electron_masses_by_direction_mₑ": {"in the ab plane": 0.56, "along c": 0.55}, "electron_density_of_states_mass_mₑ": 0.55, "effective_density_of_conduction_states_at_300_K_per_cm3": 1e+19, "conduction_bottom_at": "Γ", "distance_to_the_next_conduction_band_eV": 3.09, "hole_mass_mₑ": 4.3, "hole_masses_by_direction_mₑ": {"in the ab plane": 4.8, "along c": 3.7}, "hole_density_of_states_mass_mₑ": 6.7, "effective_density_of_valence_states_at_300_K_per_cm3": 4.3e+20, "valence_top_at": "Γ", "distance_to_the_next_valence_band_eV": 0.0}, "measured": ["Measured on SiO2 (amorphous): electron mass 0.5 m_e (film, tunnelling effective mass, thermally grown thin oxide, Fowler-Nordheim tunnelling)."], "ground_state": {"method": "r²SCAN", "program": "dft", "energy_above_hull_meV_per_atom": 6, "magnetic_order": "none"}, "notes_on_the_results": {"notes": ["Two bands meet at the valence top, to within 5 meV.", "The remaining notes are on the crystal's structure and ground state.", "The crystal's relaxation began in space group Cc with 6 atoms in the primitive cell, and ended within 0.03 Å of the higher symmetry of space group I-42d.", "The crystal lies 6 meV per atom above another structure of this formula, a measured one (COD 9005017) in space group P3_221."]}, "run_times": {"this_property": ["r²SCAN single point with band energies, 5 runs (6 atoms, 5×5×5 k-mesh): from 12 s (bands at 285 k-points) to 15 s (bands at 165 k-points) on 4 vCPUs (Intel Xeon), summing to 67 s.", "BoltzTraP2, band interpolation and Boltzmann transport (6 atoms, 3 bands, 678 irreducible k-points): 11 s on 4 vCPUs (AMD EPYC).", "Together these used 5.2 vCPU-minutes."]}}